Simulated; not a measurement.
{"fragment": "AlF2", "formula": "AlF2", "face": "CoAl(110)", "about": "Part of a network of reactions for the thermal atomic layer deposition of CoAl on itself. The slab was cut from the crystal at rev-vdW-DF2's lattice (a = 2.839 Å), and is 6.2 Å thick, with its lowest 50% of atoms held and Al and Co outermost. It's the face that NiAl and RhAl have lowest in rev-vdW-DF2, and its surface energy is 5% above that of CoAl's own lowest, (210), at the middle of the film's range of chemical potentials. In rev-vdW-DF2's tests of this slab with Cl, CO and an adatom, a finer k-mesh than the energies' moved an energy of adsorption by up to 0.02 eV (0.8%), a wider cell (where the site was the same) by 0.006 eV (0.3%), and more held layers by 0.04 eV (1.9%), where the percentages are of those energies' mean size. The clean slab has no moment in rev-vdW-DF2, but r²SCAN+rVV10 has a magnetic state that is 41 meV an atom lower, which isn't used.", "method": "Plane-wave PAW DFT. rev-vdW-DF2 made the structures and vibrations, from starts that learned potentials proposed, and r²SCAN+rVV10, optB88-vdW and RPBE are single points on those structures. optB88-vdW is close kin to rev-vdW-DF2, so their agreement shows little, and RPBE has no dispersion, so it binds large fragments too weakly. A star marks what is adsorbed. Each fragment is alone in its cell on a clean face, where a film that grows is crowded and rough. Energies are electronic, with no zero-point energy unless they say so. The slab is Al32Co32, with its lowest 32 atoms held, in a cell of 0.91 nm² by 22.5 Å, with a dipole correction. Its k-mesh is 2×2 shifted for structures and 3×3 shifted for energies, which are extrapolated from a Gaussian smearing of 0.2 eV. Each energy had a search for lower electronic states. rev-vdW-DF2's also tested for a magnet, and the other methods have spin only where it found one. Free molecules and solids were relaxed in rev-vdW-DF2 too, in cells and meshes of their own, and each method has one cutoff for them and the slab. Atoms count as bonded within 1.22 times the sum of their covalent radii plus 0.1 Å, and hollows of different stacking aren't told apart. Wavenumbers are with the slab held still, so by the reduced mass the stretch of a bond to one of its atoms is too low, by up to about half where that atom is much the lighter.", "search": "The learned potential PET-MAD relaxed 112 starts, which were made by docking it at random sites. It then tried 64 changes to the lowest. Another learned potential relaxed 144 more starts. DFT relaxed 5 of the proposed structures.", "known_errors": ["Against 9 binding energies of H, O and small molecules on Ru, Rh and Ir, derived from measurements, the mean absolute error was 0.33 eV (29% of the mean size) in rev-vdW-DF2, 0.49 (43%) in r²SCAN+rVV10, 0.33 (29%) in optB88-vdW and 0.29 (25%) in RPBE. In rev-vdW-DF2, all of them were too strong. RPBE's error is mostly that of NH₃ and two alkanes, which it binds too weakly or not at all. In rev-vdW-DF2, 7 differences between them of over 0.2 eV (0.61 on average) were 25% off, and 100% had the right sign. So rev-vdW-DF2 missed our pass mark (0.2 eV and 25%, with differences under 50% off and 85% right in sign). Trends between faces are barely tested. No measured case had a halogen, a precursor or a large ligand, or was on Mo or a compound.", "In all 26 whole reactions that were checked against tabulated enthalpies (of metal halides, carbonyls and RuO₄), all four methods put the way from the gaseous precursor to the film too far uphill, by a mean 1.6 to 1.9 eV a molecule (47% to 57% of the mean size). Their spread doesn't show this error, and how it's shared among the steps is unknown.", "A random 75 early fragments were searched again, about three times as hard and from another seed. In rev-vdW-DF2 that found a state over 0.1 eV lower (3% of a mean formation energy) in 6 of them, by at most 0.8 eV. The larger ones among them had had about 50 to 65 starts on PET-MAD, where later ones have 112."], "formation_energy_eV": {"reaction": "Al(solid) + 2 HF(g) → AlF2* + H2(g)", "rev-vdW-DF2": -4.18, "r²SCAN+rVV10": -4.35, "optB88-vdW": -4.44, "RPBE": -3.6, "range": "0.84 eV, 20% of their mean size (0.26 eV without RPBE)", "signs": "agree"}, "in_rev-vdW-DF2": {"bonded": "Al to 2 Al and 2 Co; F to 1 Al", "bonds_to_the_slab_Å": {"Al1–Co(s)": [2.45, 2.45], "Al1–Al(s)": [2.67, 2.85], "F3–Al(s)": [1.98]}, "own_bonds_Å": {"Al1–F2": 1.66, "Al1–F3": 1.79}, "bader_charge_e": 0.16, "bader_charges_e": {"Al1": 1.99, "F2": -0.87, "F3": -0.95}, "work_function_eV": {"clean": 5.0, "with_it": 5.66}, "d_band_centre_of_the_bonded_atoms_when_clean_eV": -0.72, "largest_move_of_a_slab_atom_Å": 0.19, "wavenumbers_cm-1": "54 88 113 138 174 210 304 541 819", "poses_and_their_eV_above_it_on_the_structures_mesh": [["Al to 2 Al and 2 Co; F to 1 Al", 0.0], ["Al to 2 Al and 2 Co", 0.12], ["Al to 2 Al and 2 Co", 0.29]], "structure_Å": "Al1 0.00 0.00 1.84; F2 0.65 -0.46 3.30; F3 -1.45 1.02 2.10; Al(s) 1.73 -1.22 -0.06; Al(s) -1.69 1.20 0.15; Co(s) -0.74 -1.16 -0.18; Co(s) 0.85 1.09 -0.18"}, "run_times": ["a search for a fragment's poses with the learned potential PET-MAD (67 atoms): 315 s on 16 vCPUs (AMD EPYC).", "relaxations with a learned potential, and not DFT (67 atoms): 23 s on one shared H100.", "rev-vdW-DF2 relaxation of a slab, 6 runs (64 to 67 atoms): 17 to 42 s each on 16 vCPUs (AMD EPYC, Intel Xeon).", "rev-vdW-DF2 single point on a slab, with a search for lower electronic states, 3 runs (64 to 67 atoms): 11 to 218 s each on 16 vCPUs (AMD EPYC).", "r²SCAN+rVV10 single point on a slab, with a search for lower electronic states, 2 runs (64 to 67 atoms): 62 to 87 s each on 16 vCPUs (AMD EPYC).", "optB88-vdW single point on a slab, with a search for lower electronic states, 2 runs (64 to 67 atoms): 23 to 27 s each on 16 vCPUs (AMD EPYC).", "RPBE single point on a slab, with a search for lower electronic states, 2 runs (64 to 67 atoms): 15 to 29 s each on 16 vCPUs (AMD EPYC).", "rev-vdW-DF2 force constants of an adsorbate by finite differences in the DFT code (67 atoms): 207 s on 16 vCPUs (Intel Xeon)."]}